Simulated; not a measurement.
{"formula": "Cd4Te3S", "space_group": "Pmm2", "property": "point defect", "of": {"defect": "In on Cd's site", "site": ["Cd", "1a", 0, 0, 0]}, "method": {"name": "r²SCAN+rVV10 supercell at one k-point, searched from several starting structures in PBEsol, corrected for its size, and set against HSE06's band edges", "program": "VASP 6.6.1, with our DFT code for the band edges and the permittivity, and pydefect 0.10.1 for the correction", "known_error": "Twenty donors' levels were 0.15 eV from measured ones on average, but the seven deeper than 0.1 eV were 0.4 off and the worst 1.4; formation energies were 0.5 eV off for Schottky and Frenkel pairs, nearly all in halides, and a like calculation of neutral oxygen vacancies was 0.8 eV off."}, "notes": ["Charges from +1 to −1 were calculated, in a supercell of 48 atoms whose images lie 11.0 Å apart. There, at one mean-value k-point, away from Γ, VASP relaxed 14 defect structures with PBEsol, and then, with r²SCAN+rVV10, the best at each charge that the defect held. A relaxation stops, often at its first step in the second functional, once it is predicted to gain under 4 meV more in the first or 8 meV in the second, and that gain is counted. One that runs out of steps may have up to 50 meV left. The size correction (after Kumagai and Oba) uses a static permittivity of 10.3 to 10.6 by axis. Of three sites it is on the one that is lowest at a charge of +1, by 0.07 and 0.15 eV in PBEsol. Its other charges were started only there, and on another site its levels may differ.", "Only the nearest neighbours are listed, so longer bonds may be left out.", "The remaining notes are on the crystal's structure and ground state.", "Without spin–orbit coupling, a narrow gap in r²SCAN+rVV10 of a compound of Sb, Te, Hg or Tl can be too wide as well as too narrow.", "With spin–orbit coupling a gap in r²SCAN+rVV10 is usually too narrow, so it needn't be nearer the real one than the gap without."], "caution": "Some of these results are doubtful; see the notes after them.", "values": {"host_band_gap_eV": 1.35, "stable_charges": [1, 0], "transition_levels": [{"charges": "+1/0", "above_valence_band_eV": 1.33, "below_conduction_band_eV": 0.02, "kind": "shallow donor"}], "formation_energy_with_fermi_level_at_valence_band_top_eV": {"+1": -0.85, "0": 0.48}, "formation_energy_with_fermi_level_in_mid_gap_eV": -0.18, "growth_for_these_energies": {"favours_the_defect": "most", "chemical_potentials_from_elements_at_0_K_eV": {"In": -0.01, "Cd": -0.16}, "in_equilibrium_with": ["the phases into which the crystal would decompose, in its place", "solid CdTe from the Materials Project", "solid InTe (structure by analogy)"]}}, "structure": {"cell": {"a": 4.493, "b": 9.017, "c": 6.305}, "sites": [["Cd", "1a", 0, 0, 0], ["Cd", "1b", 0, 0.5, 0.0561], ["Cd", "2h", 0.5, 0.2697, 0.4989], ["Te", "1c", 0.5, 0, 0.2673], ["Te", "2g", 0, 0.2628, 0.7653], ["S", "1d", 0.5, 0.5, 0.2623]], "relaxed_in": "r²SCAN+rVV10", "starting_structure": "a calculated one, made by putting other elements into a structure from the Materials Project or the Crystallography Open Database and relaxing it with the learned potential PET-OMat"}, "ground_state": {"method": "r²SCAN+rVV10", "program": "our DFT code", "energy_above_hull_meV_per_atom": 21, "magnetic_order": "none"}, "notes_on_the_results": {"notes": ["Aligned by the mean electrostatic potential, HSE06's valence-band top lies 0.23 eV below r²SCAN+rVV10's, and its conduction-band bottom 0.21 eV above r²SCAN+rVV10's, whose gap is 0.91 eV with the supercell's settings. These values leave out spin–orbit coupling, which narrows the ground state's gap by 0.18 eV. Unless it is said below, a deep level stays put while those edges move, so its depth changes by that edge's shift.", "The level (+1/0) is shallow: no deeper state of its electron was found by a search that began in PBEsol, and a hydrogen-like model with a calculated band mass of 0.12 free-electron masses binds it by roughly 0.015 eV.", "At a charge of +1, it has 4 Te at 2.79 Å, where Cd had 4 Te at 2.80 Å.", "These energies put the crystal 21 meV per atom above its competing phases of other formulas, which is within the functional's error, so it is taken as level with them, which narrows the chemical potentials' range or fixes them.", "At a charge of −1 the extra electrons spread widely from each of the search's usual starting structures that settled in PBEsol, whose conduction band lies too low. So four distorted starting structures were relaxed again at a k-point where that band lies 0.47 eV higher. The lowest structure that kept those electrons localised was relaxed in r²SCAN+rVV10 at the usual k-point, and kept them there too.", "With the Fermi level at the valence-band top, the formation energy is 2.76 eV at a charge of −1. By these runs that charge is never stable, and in a larger cell the defect may not keep it.", "With the Fermi level less than 0.85 eV above the valence-band top its energy is below zero, so it would form until it had pushed the Fermi level back.", "The remaining notes are on the crystal's structure and ground state.", "Another structure of this formula, one from Alexandria in space group Pmn2_1, lies 7 meV per atom below the crystal."]}, "run_times": {"this_property": ["Our DFT code, r²SCAN single point, 2 runs (8 atoms): 12 s (140 k-points) and 21 s (36 k-points) on 4 vCPUs (AMD EPYC).", "Our DFT code, r²SCAN single point with band energies, 4 runs (8 atoms): from 11 s (96 k-points, bands at 4 k-points) to 65 s (96 k-points, bands at 108 k-points) on 4 vCPUs, summing to 2.3 min.", "Our DFT code, HSE06 single point (8 atoms, 72 k-points): 81 s on 16 vCPUs (AMD EPYC).", "Our DFT code, r²SCAN DFPT Γ-point phonons, permittivity and Born charges with their ground state (8 atoms, 96 k-points, 350-point k-mesh for the density and further k-points of its own for the field's response): 9.9 min on 4 vCPUs (Intel Xeon Platinum 8488C).", "pydefect, finite-size charge corrections, 17 runs: 2 to 4 s each on 4 vCPUs (AMD EPYC), summing to 40 s.", "Its runs, timed or not, include those on the perfect crystal, and any on an element, but not those behind its hull of competing phases."]}}